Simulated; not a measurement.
{"step": "MoOCl4* + H* → MoOCl3* + HCl*", "face": "hexagonal MoSi₂(10-11)", "about": "Part of a network of reactions for the thermal atomic layer deposition of MoSi2 on itself. The slab was cut from the crystal at rev-vdW-DF2's lattice (a = 4.612, c = 6.600 Å), and is 6.8 Å thick, with its lowest 45% of atoms held and Si outermost. In rev-vdW-DF2 it had the lowest surface energy, by only 0.7%, of 24 endings of 6 low-index faces that aren't polar, each in its smallest cell, at chemical potentials midway between those of the film's equilibria with its two neighbouring solids. In rev-vdW-DF2's tests of this slab with Cl, CO and an adatom, a finer k-mesh than the energies' moved an energy of adsorption by up to 0.02 eV (1.5%), a wider cell (where the site was the same) by 0.02 eV (1.3%), and more held layers by 0.03 eV (2.0%), where the percentages are of those energies' mean size. The solid MoSi2 of a cycle's reactions is the usual form, against which this one's static energy is +0.028 eV an atom in rev-vdW-DF2. The film is taken to be this form of the crystal, though it may grow in another, or be amorphous.", "method": "Plane-wave PAW DFT in our DFT code. rev-vdW-DF2 made the structures and vibrations, from starts that learned potentials proposed, and r²SCAN+rVV10, optB88-vdW and RPBE are single points on those structures. optB88-vdW is close kin to rev-vdW-DF2, so their agreement shows little, and RPBE has no dispersion, so it binds large fragments too weakly. A star marks what is adsorbed. Each fragment is alone in its cell on a clean face, where a film that grows is crowded and rough. Energies are electronic, with no zero-point energy unless they say so. The slab is Mo18Si42, with its lowest 27 atoms held, in a cell of 1.07 nm² by 25 Å, with a dipole correction. Its k-mesh is 2×2 shifted for structures and 3×3 for energies, which are extrapolated from a Gaussian smearing of 0.2 eV. Each energy had a search for lower electronic states. rev-vdW-DF2's also tested for a magnet, and the other methods have spin only where it found one. Wavenumbers are with the slab held still, so by the reduced mass the stretch of a bond to one of its atoms is too low, by up to about half where that atom is much the lighter. Reactants and products are each at their lowest found, and apart, from runs that aren't among those timed here. For a metal complex that any cycle doses, a whole silane, H2, O2, O3 and N2O, that is only among the forms in which it lands from the gas. Atoms count as bonded within 1.22 times the sum of their covalent radii plus 0.1 Å, and hollows of different stacking aren't told apart.", "search": "The learned potential PET-MAD began 18 scans and 40 guesses with the bonds half made, and refined the lowest, which it also tried at 24 other places. Another learned potential climbed from 32 copies of the lowest tops. DFT tried 1 of the lowest paths, and a lower one may exist. Moves between sites and conformers are taken to be faster than the step. One calculator jumped between all these structures, which is the likely cause of any warning on its trajectory's energy.", "known_errors": ["Against 15 barriers of small molecules on Ru, Rh, Ir and NiAl, derived from measurements (three are those of functionals that match molecular beams, one of them RPBE), the mean absolute error was 0.41 eV (46% of the mean size) in rev-vdW-DF2, 0.50 (55%) in r²SCAN+rVV10, 0.35 (39%) in optB88-vdW and 0.16 (18%) in RPBE. On average rev-vdW-DF2 put the 7 from the gas 0.56 eV (77%) too low, the 5 splittings on the surface 0.29 eV (31%) too low and the 3 recombinations 0.28 eV (22%) too high. In rev-vdW-DF2, 29 differences between them of over 0.2 eV (0.87 on average) were 58% off, and 86% had the right sign. So rev-vdW-DF2 missed our pass mark (0.2 eV and 25%, with differences under 50% off and 85% right in sign). RPBE met it. Trends between faces are barely tested. No measured case had a halogen, a precursor or a large ligand, or was on Mo or a silicide.", "In all 26 whole reactions that were checked against tabulated enthalpies (of metal halides, carbonyls and RuO₄), all four methods put the way from the gaseous precursor to the film too far uphill, by a mean 1.6 to 1.9 eV a molecule (47% to 57% of the mean size). Their spread doesn't show this error, and how it's shared among the steps is unknown.", "A random 162 steps were searched again on PET-MAD alone, about three times as hard and from another seed. In rev-vdW-DF2 its top was over 0.1 eV lower (about 14% of a typical barrier) in 24, and that much higher in 11. Only 10 of the lower ones were converged saddles that lead to the products, and those were at most 0.5 eV lower.", "As a test of the program alone, VASP made r²SCAN+rVV10 single points on the same structures for 1099 steps of smaller fragments without spin. Its barriers differed from our DFT code's by a mean 0.004 eV (0.6% of their mean size), and by at most 0.03."], "outcome": "On the lowest proposed path DFT couldn't converge this step's saddle, so the barrier is only an estimate, which may be too high or too low. The top is no stationary point: DFT relaxed it with its reacting coordinates held where PET-MAD's path was highest, and with springs on any other bond within the adsorbate that was about to part. ", "reaction_energy_eV": {"rev-vdW-DF2": 0.67, "r²SCAN+rVV10": 1.09, "optB88-vdW": 0.64, "RPBE": 0.42, "range": "0.67 eV, 95% of their mean size (0.45 eV without RPBE)", "signs": "agree"}, "in_rev-vdW-DF2": {"apart": {"MoOCl4*": "Mo to 2 Mo and 2 Si; Cl to 1 Si (×3); O to 1 Mo and 1 Si", "H*": "H to 1 Mo and 1 Si", "MoOCl3*": "Mo to 2 Mo and 3 Si; Cl to 1 Si (×2); O to 1 Mo and 1 Si", "HCl*": "no bond to the slab"}, "at_the_top": {"bonds_to_the_slab_Å": {"Mo1–Si(s)": [2.52, 2.54, 2.58, 2.94], "Cl2–Si(s)": [2.25], "Cl3–Si(s)": [2.28], "O6–Si(s)": [1.7, 1.84]}, "own_bonds_Å": {"Mo1–Cl2": 2.49, "Mo1–Cl3": 2.55, "Mo1–Cl5": 2.34, "Mo1–O6": 2.31, "Cl4–H7": 1.32}, "bader_charge_e": -2.2, "bader_charges_e": {"Mo1": 1.04, "Cl2": -0.61, "Cl3": -0.59, "Cl4": -0.29, "Cl5": -0.47, "O6": -1.52, "H7": 0.25}, "work_function_eV": {"clean": 5.07, "with_it": 5.74}, "largest_move_of_a_slab_atom_Å": 0.49, "wavenumbers_cm-1": "77i 60 65 75 81 110 131 149 160 172 186 226 264 282 289 304 351 371 374 609 2482"}}, "run_times": ["a search for a fragment's poses with the learned potential PET-MAD (66 atoms): 892 s on 16 vCPUs (Intel Xeon).", "a search for a step's saddles with the learned potential PET-MAD (67 atoms): 1,257 s on 16 vCPUs (AMD EPYC).", "rev-vdW-DF2 search for a saddle and its ends in our DFT code, with the learned potential PET-MAD choosing the steps (67 atoms): 613 s on 16 vCPUs (AMD EPYC).", "rev-vdW-DF2 relaxation of a slab in our DFT code (60 atoms): 35 s on 16 vCPUs (Intel Xeon).", "rev-vdW-DF2 single point on a slab in our DFT code, with a search for lower electronic states, 3 runs (60 to 67 atoms): 21 to 343 s each on 16 vCPUs (AMD EPYC, Intel Xeon).", "r²SCAN+rVV10 single point on a slab in our DFT code, with a search for lower electronic states, 2 runs (60 to 67 atoms): 94 to 122 s each on 16 vCPUs (AMD EPYC, Intel Xeon).", "optB88-vdW single point on a slab in our DFT code, with a search for lower electronic states, 2 runs (60 to 67 atoms): 38 to 59 s each on 16 vCPUs (Intel Xeon).", "RPBE single point on a slab in our DFT code, with a search for lower electronic states, 2 runs (60 to 67 atoms): 33 to 47 s each on 16 vCPUs (Intel Xeon).", "searches for saddles and their ends with a learned potential, and not DFT (67 atoms): 48 s on one shared H100.", "rev-vdW-DF2 force constants of an adsorbate by finite differences in our DFT code, 2 runs (67 atoms): 227 to 237 s each on 16 vCPUs (AMD EPYC, Intel Xeon)."]}